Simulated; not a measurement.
{"formula": "AgMo6S8", "space_group": "R-3", "property": "pair of antisites", "of": {"defect": "Ag and Mo on each other's sites", "ends_as": "another defect, in which an exchanged atom lies far from the site that it was given", "charge": 0}, "method": {"name": "r²SCAN supercell, relaxed in a fixed cell", "program": "dft", "known_error": "It wasn't checked against measurement; in our tests larger cells changed it by up to 0.52 eV, and may change it by more where the two atoms aren't neighbours or leave their sites."}, "notes": ["Two nearby atoms of unlike elements, from among Ag and Mo, were exchanged in a supercell of 60 atoms that repeats every 10.8 Å, and all atoms were relaxed in the fixed cell."], "values": {"energy_to_exchange_two_nearby_atoms_eV": 3.02}, "structure": {"cell": {"a": 9.368, "c": 10.828}, "sites": [["Ag", "3a", 0, 0, 0], ["Mo", "18f", 0.0136, 0.1729, 0.3929], ["S", "6c", 0, 0, 0.2223], ["S", "18f", 0.0192, 0.3821, 0.2514]], "relaxed_in": "r²SCAN", "starting_structure": "a calculated one from the Materials Project"}, "ground_state": {"method": "r²SCAN", "program": "dft", "energy_above_hull_meV_per_atom": 31, "magnetic_order": "none"}, "notes_on_the_results": {"notes": ["The cheapest pair is Ag–Mo (4.26 Å), whose exchange takes 3.02 eV.", "The exchanged Mo ends 2.2 Å from the site that it was given, so the energy is that of what the swap turns into, and not of a plain pair of antisites. The distances that shorten by 0.4 Å or more, to under 3.6 Å, are 1 Mo–Mo from 4.26 to 2.70 Å, 1 Mo–S from 4.43 to 2.34 Å, 3 Mo–S from 3.22 to 2.46 Å, 1 Mo–Mo from 4.53 to 3.10 Å, 1 Mo–Mo from 5.03 to 3.32 Å and 1 Mo–Mo from 4.26 to 3.50 Å. One Mo atom moves by 2.2 Å.", "The exchanged atoms' moments: Mo +0.7 μB, against +0.0 on its own site. Each is counted in a sphere whose size follows the atom's shortest bond, so part of a change can come from that. It has a moment of 0.85 μB.", "A learned potential (PET-OMat) gave DFT its first guesses. It also pushed the atoms around this pair to look for other minima, and the lowest that it reached in that way led DFT to the form that counts. Also relaxed: Ag–Mo (4.53 Å), 0.18 eV higher; Ag–Mo (4.26 Å) from its first guess, 0.36 eV higher. That comparison is only on the relaxation's coarser k-points."]}, "run_times": {"this_property": ["The learned potential PET-OMat, relaxations of a supercell with an antisite pair (60 atoms, 2 defect positions): 65 s on 16 vCPUs (AMD EPYC).", "r²SCAN relaxation in a fixed cell, 9 runs (60 atoms, 3×3×3 k-mesh): from 3.7 min (8 steps) to 9.4 min (spin-polarised, 13 steps) on 16 vCPUs (Intel Xeon), summing to 54 min.", "r²SCAN single point, 7 runs: from 16 s (15 atoms, 540 k-points) to 15 min (60 atoms, 135 k-points, spin-polarised) on 16 vCPUs (Intel Xeon), summing to 33 min.", "r²SCAN single point (15 atoms, 108 k-points): 11 s on 4 vCPUs (Intel Xeon).", "Together these used 23 vCPU-hours.", "Its runs, timed or not, include those on the perfect crystal."]}}